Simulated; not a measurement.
{"formula": "Na3LiPb3O8", "space_group": "R-3m", "property": "effective masses", "method": {"name": "r²SCAN without spin–orbit coupling or phonons, as the bare bands' conductivity masses, averaged over each edge's carriers at 300 K", "program": "The DFT code and BoltzTraP2 26.3.1"}, "notes": ["A carrier's mass is the harmonic mean over directions.", "The distance to the next band is the least at one k-point, among the states within 0.1 eV of the edge.", "The remaining notes are on the crystal's structure and ground state.", "The gap in r²SCAN is typically 20 to 30% too narrow, by our tests."], "caution": "Some of these results are doubtful; see the notes after them.", "values": {"electron_mass_mₑ": 0.34, "electron_masses_by_direction_mₑ": {"in the ab plane": 0.31, "along c": 0.43}, "electron_density_of_states_mass_mₑ": 0.33, "effective_density_of_conduction_states_at_300_K_per_cm3": 4.8e+18, "conduction_bottom_at": "Γ", "distance_to_the_next_conduction_band_eV": 2.05, "hole_mass_mₑ": 8.8, "hole_masses_by_direction_mₑ": {"in the ab plane": 10, "along c": 6.9}, "hole_density_of_states_mass_mₑ": 13, "effective_density_of_valence_states_at_300_K_per_cm3": 1.2e+21, "valence_top_at": "Γ", "distance_to_the_next_valence_band_eV": 0.0}, "structure": {"cell": {"a": 6.51, "c": 16.479}, "sites": [["Na", "9d", 0.5, 0, 0.5], ["Li", "3a", 0, 0, 0], ["Pb", "9e", 0.5, 0, 0], ["O", "6c", 0, 0, 0.2549], ["O", "18h", 0.1646, 0.8354, 0.5997]], "relaxed_in": "r²SCAN", "starting_structure": "a calculated one from the Alexandria database"}, "ground_state": {"method": "r²SCAN", "program": "dft", "energy_above_hull_meV_per_atom": 60, "magnetic_order": "none"}, "notes_on_the_results": {"notes": ["Two bands meet at the valence top, to within 5 meV.", "The gap of these bands, 1.25 eV, is well under HSE06's with spin–orbit coupling, 2.16, so their edges may be other states than the real ones, or have other shapes."], "on_the_method": {"known_error": "We have no test on bands as narrow as its holes', whose masses depend strongly on the functional, and whose real carriers often hop as small polarons."}}, "run_times": {"this_property": ["r²SCAN single point with band energies, 3 runs (15 atoms, 4×4×4 k-mesh): from 8 s (bands at 19 k-points) to 13 s (bands at 65 k-points) on 4 vCPUs (Intel Xeon), summing to 31 s.", "r²SCAN single point with band energies, 3 runs (15 atoms, 4×4×4 k-mesh): from 9 s (bands at 199 k-points) to 16 s (bands at 320 k-points) on 16 vCPUs (Intel Xeon), summing to 41 s.", "BoltzTraP2, band interpolation and Boltzmann transport (15 atoms, 7 bands, 299 irreducible k-points): 25 s on 4 vCPUs (AMD EPYC).", "Together these used 15 vCPU-minutes."]}}